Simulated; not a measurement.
{"material": "amorphous SiO₂/largely crystalline HfO₂ with an oxide layer of 75% Ti and 25% Ga", "family": "dipole layers between amorphous silica and largely crystalline hafnia", "design": {"dopant": "Ga", "codopant": "Ti", "share": 75}, "added_cations_1e14_per_cm2": {"Ga": 1.81, "Ti": 5.44}, "method": "Learned potentials made this structure. NEP89 quenched the two films, and PET-MAD relaxed them, and then, with every mass set to 25 u, melted the middle of the stack at 5000 K, held it at 3200 K for 4.5 ps, cooled it to 1400 K in 9 ps and then to 100 K, and relaxed it. r²SCAN at 500 eV (PAW, Γ point, dipole correction) then relaxed it for up to 12 steps, towards 0.12 eV/Å. Atoms tagged 0 stayed where the potentials put them, and those tagged 2 moved as one body. The undoped stacks' and crystalline oxides' values were calculated beforehand in the DFT code, with the same PAW files. A threshold shift is the vacuum step of a blank, which is the same stack with a layer of HfO₂, less this stack's.", "check_against_measurements": "This method missed its check: for six elements, differences between mean shifts were 0.32 V off, where 0.25 was allowed and predicting no change gives 0.44. That supports a large change's direction, and not its size. The other quantities are unchecked. No measured shift was compared for Ga. Measured with Ti alone, in other stacks: about +0.25 V for 1 nm of its oxide (Maeng et al., Applied Physics Letters 96, 082905, 2010).", "limits": "There is no silicon channel, gate metal or fixed charge, and the layer was put at the interface by hand. The potentials have no explicit long-range electrostatics. PET-MAD's energies favour large dipoles more than r²SCAN's do, so it probably exaggerates differences between layers. The slab's free faces can set its gap. The melt's height is fixed by an assumed volume for each oxide, which the added thickness mostly repeats.", "note": "This is one small glass. Its step scatters from glass to glass by 0.6 to 1.2 V, depending on the layer, so only the mean of many is a prediction. A state's shares are as the DFT code divides it among the atoms, and another division would give other shares.", "zero_of_the_shifts": "The blank only adds HfO₂ to HfO₂, which should shift nothing, yet its vacuum step lies 0.26 ± 0.05 V from that of the stack with no layer, for an unknown cause. So the zero of these shifts is unsure by about that much, and those from the blank were mostly more negative than the measured ones.", "threshold_shift_of_all_cells_V": {"mean": 0.003, "standard_error": 0.065, "cells": 126, "mean_from_the_stack_with_no_layer": 0.259}, "r2SCAN": {"vacuum_step_hafnia_less_silica_eV": -1.406, "slab_gap_eV": 2.954, "highest_filled_state_shares": {"O": 0.94, "Si": 0.0, "Hf": 0.01, "Ti": 0.01, "Ga": 0.04}, "lowest_empty_state_shares": {"O": 0.21, "Si": 0.01, "Hf": 0.02, "Ti": 0.76, "Ga": 0.0}, "threshold_shift_V": -0.456, "largest_force_left_eV_per_angstrom": 0.093, "dopants": {"Ga": {"effective_coordination_number": 3.81, "oxygen_bond_angstrom": 1.854, "share_of_its_oxygens_on_Si": 0.14, "share_of_its_oxygens_on_Hf": 0.57}, "Ti": {"effective_coordination_number": 4.25, "oxygen_bond_angstrom": 1.857, "share_of_its_oxygens_on_Si": 0.26, "share_of_its_oxygens_on_Hf": 0.65}}, "Si_O_Si_bridges": 43, "oxygens_on_one_Si": 10, "O_O_bonds": 0}, "structure_from_the_learned_potentials": {"cell_angstrom": [10.5, 10.5, 29.0], "elements": "O O O O Si O Si O O O O O Si O O Si Si Si O Si Si O O O Si O Si O O Si O O O Si O O O O O Si Si O O Si O O O O O Si Si O O O O O O Si Si O Si O O O Si Si O O Si O O Si O Hf Hf O O O O O O O O O O O O Hf O O Hf Hf O O O Hf Hf O O Hf O Hf Hf O Hf Hf Hf Hf O O Hf O Hf O O O O O O O O O O Hf O O O O Hf Hf Hf Hf O O O O Hf O Hf O O Hf O O O Ti O O O Ti Ti Ti O O O Ti Ga O O O O O Ti O O O Ga", "tags": "01001111001000010100011011110001001000001110110010001011111100011010110121211222221112211222122211121112112111222212111121112122211212222221211111111111111111111111111", "positions_angstrom": [[7.958, 3.794, 7.717], [6.225, 8.468, 10.056], [5.118, 6.359, 5.417], [9.864, 5.05, 6.166], [2.92, 9.628, 9.678], [0.853, 2.776, 9.863], [3.296, 4.423, 11.087], [6.131, 10.177, 11.974], [9.252, 0.925, 7.869], [0.346, 1.408, 5.736], [4.524, 3.485, 11.583], [6.62, 9.999, 7.731], [1.799, 3.466, 8.68], [5.679, 4.941, 7.506], [5.818, 0.955, 5.558], [2.066, 7.785, 14.436], [1.825, 1.175, 6.413], [6.232, 8.592, 11.679], [1.164, 7.209, 6.624], [4.845, 2.131, 6.109], [5.746, 4.946, 5.873], [6.43, 3.594, 9.772], [8.586, 0.429, 12.712], [1.703, 10.051, 6.419], [0.941, 1.314, 10.585], [5.018, 7.78, 12.353], [8.875, 7.183, 11.744], [6.704, 4.763, 12.121], [5.318, 7.782, 7.747], [0.31, 5.913, 7.198], [3.46, 8.271, 6.072], [2.236, 4.184, 12.252], [8.858, 8.914, 8.898], [5.643, 9.071, 8.68], [3.044, 8.598, 10.906], [2.117, 8.838, 8.498], [7.311, 4.863, 5.409], [4.976, 3.59, 5.357], [1.847, 2.175, 7.701], [2.095, 8.552, 6.899], [9.313, 7.468, 9.461], [6.981, 10.065, 14.623], [6.76, 2.183, 11.981], [9.296, 1.217, 6.239], [9.33, 6.126, 12.9], [3.079, 3.95, 9.527], [4.357, 10.012, 8.998], [9.771, 6.56, 8.224], [8.263, 6.524, 10.34], [6.4, 3.652, 8.19], [5.002, 7.804, 6.147], [8.697, 2.614, 5.663], [10.137, 7.825, 10.891], [8.28, 0.032, 5.69], [10.325, 0.261, 10.088], [7.792, 0.558, 10.13], [3.664, 6.006, 10.957], [9.02, 0.025, 9.194], [7.333, 0.712, 11.676], [2.487, 7.082, 13.033], [6.719, 10.214, 6.094], [3.318, 1.574, 5.835], [5.481, 2.404, 7.619], [0.727, 1.48, 12.203], [8.487, 0.006, 14.329], [8.514, 4.124, 6.221], [2.321, 0.531, 10.208], [6.064, 8.851, 5.469], [6.078, 3.493, 11.326], [7.677, 8.12, 12.295], [1.253, 4.799, 7.931], [3.524, 7.361, 11.825], [6.32, 2.486, 21.819], [8.962, 9.539, 19.461], [7.785, 2.484, 23.212], [9.32, 3.266, 11.958], [4.82, 2.495, 17.808], [1.067, 5.986, 21.822], [1.068, 9.491, 21.819], [1.07, 2.489, 21.829], [9.043, 9.499, 21.622], [3.831, 7.74, 23.578], [7.687, 0.654, 19.57], [5.597, 9.95, 18.036], [3.01, 1.616, 13.766], [6.638, 4.232, 23.641], [3.794, 9.5, 21.623], [8.164, 2.838, 16.319], [1.944, 9.36, 14.14], [3.83, 4.238, 23.589], [5.207, 7.734, 22.113], [7.79, 5.983, 23.211], [1.436, 5.011, 16.281], [1.393, 7.739, 23.631], [9.046, 2.487, 21.63], [5.201, 0.736, 22.111], [9.73, 8.316, 16.556], [5.208, 7.696, 20.056], [10.13, 7.902, 20.091], [10.452, 0.739, 22.114], [6.943, 1.056, 16.656], [10.228, 5.284, 15.185], [4.185, 9.407, 19.391], [6.643, 7.734, 23.637], [0.78, 4.148, 17.984], [3.684, 2.403, 19.492], [7.79, 9.488, 23.208], [1.009, 0.56, 17.942], [2.402, 5.354, 18.708], [10.315, 0.669, 19.965], [2.54, 5.986, 23.208], [6.317, 9.486, 21.823], [2.538, 2.488, 23.216], [9.077, 4.238, 23.585], [7.517, 2.839, 18.339], [1.386, 0.736, 23.64], [10.106, 2.201, 17.834], [9.554, 4.223, 16.751], [9.637, 10.135, 17.666], [3.08, 7.372, 15.612], [9.077, 0.736, 23.586], [10.005, 4.255, 19.759], [6.278, 7.844, 16.381], [4.223, 6.005, 19.319], [6.634, 0.736, 23.637], [1.744, 0.959, 16.199], [3.828, 0.739, 23.585], [1.389, 4.24, 23.643], [10.455, 7.739, 22.109], [9.03, 2.296, 19.52], [2.023, 6.948, 17.229], [10.454, 4.236, 22.117], [5.024, 0.893, 19.977], [9.044, 5.989, 21.625], [9.082, 7.74, 23.578], [3.797, 5.984, 21.625], [2.539, 9.491, 23.206], [3.795, 2.491, 21.631], [5.202, 4.233, 22.116], [4.718, 4.132, 19.999], [6.318, 5.982, 21.826], [9.175, 6.274, 19.355], [2.682, 0.204, 19.054], [4.975, 5.601, 17.498], [8.635, 6.524, 15.905], [6.305, 1.273, 18.341], [7.458, 5.729, 18.517], [1.091, 8.755, 17.241], [0.052, 6.331, 17.929], [8.364, 4.538, 12.737], [5.973, 9.65, 16.122], [6.953, 6.18, 16.85], [3.26, 7.811, 18.56], [9.055, 1.483, 14.879], [4.367, 10.097, 15.569], [2.801, 0.299, 14.885], [2.646, 3.41, 13.884], [1.921, 2.61, 18.635], [8.651, 3.943, 14.4], [6.701, 4.255, 16.123], [0.612, 7.188, 15.069], [3.835, 3.996, 15.094], [10.115, 2.341, 13.326], [9.439, 9.366, 14.904], [0.685, 3.526, 14.228], [8.437, 8.02, 18.246], [4.862, 3.984, 16.525]]}, "structure_after_r2SCAN": {"cell_angstrom": [10.5, 10.5, 29.0], "elements": "O O O O Si O Si O O O O O Si O O Si Si Si O Si Si O O O Si O Si O O Si O O O Si O O O O O Si Si O O Si O O O O O Si Si O O O O O O Si Si O Si O O O Si Si O O Si O O Si O Hf Hf O O O O O O O O O O O O Hf O O Hf Hf O O O Hf Hf O O Hf O Hf Hf O Hf Hf Hf Hf O O Hf O Hf O O O O O O O O O O Hf O O O O Hf Hf Hf Hf O O O O Hf O Hf O O Hf O O O Ti O O O Ti Ti Ti O O O Ti Ga O O O O O Ti O O O Ga", "tags": "01001111001000010100011011110001001000001110110010001011111100011010110121211222221112211222122211121112112111222212111121112122211212222221211111111111111111111111111", "positions_angstrom": [[7.958, 3.794, 7.717], [6.273, 8.473, 10.037], [5.118, 6.359, 5.417], [9.864, 5.05, 6.166], [2.926, 9.636, 9.672], [0.866, 2.788, 9.861], [3.351, 4.48, 11.006], [6.143, 10.219, 11.935], [9.252, 0.925, 7.869], [0.346, 1.408, 5.736], [4.552, 3.55, 11.57], [6.62, 9.999, 7.731], [1.799, 3.466, 8.68], [5.679, 4.941, 7.506], [5.818, 0.955, 5.558], [2.208, 8.001, 14.299], [1.825, 1.175, 6.413], [6.304, 8.638, 11.656], [1.164, 7.209, 6.624], [4.845, 2.131, 6.109], [5.746, 4.946, 5.873], [6.444, 3.637, 9.77], [8.635, 0.498, 12.581], [1.703, 10.051, 6.419], [0.943, 1.329, 10.592], [5.122, 7.786, 12.334], [9.04, 7.361, 11.77], [6.756, 4.807, 12.118], [5.318, 7.782, 7.747], [0.31, 5.913, 7.198], [3.46, 8.271, 6.072], [2.248, 4.303, 12.138], [8.858, 8.914, 8.898], [5.643, 9.071, 8.68], [3.122, 8.611, 10.884], [2.117, 8.838, 8.498], [7.311, 4.863, 5.409], [4.976, 3.59, 5.357], [1.847, 2.175, 7.701], [2.095, 8.552, 6.899], [9.376, 7.494, 9.461], [7.112, 10.288, 14.557], [6.781, 2.223, 11.958], [9.296, 1.217, 6.239], [9.523, 6.32, 12.916], [3.113, 3.957, 9.472], [4.357, 10.012, 8.998], [9.771, 6.56, 8.224], [8.414, 6.548, 10.444], [6.4, 3.652, 8.19], [5.002, 7.804, 6.147], [8.697, 2.614, 5.663], [10.252, 7.958, 10.833], [8.28, 0.032, 5.69], [10.308, 0.295, 10.104], [7.763, 0.59, 10.068], [3.777, 6.046, 10.873], [9.017, 0.035, 9.193], [7.339, 0.759, 11.622], [2.585, 7.13, 12.978], [6.719, 10.214, 6.094], [3.318, 1.574, 5.835], [5.481, 2.404, 7.619], [0.761, 1.565, 12.204], [8.61, 0.21, 14.206], [8.514, 4.124, 6.221], [2.31, 0.528, 10.209], [6.064, 8.851, 5.469], [6.113, 3.542, 11.329], [7.781, 8.243, 12.264], [1.253, 4.799, 7.931], [3.636, 7.376, 11.776], [6.498, 2.825, 21.654], [9.13, 9.871, 19.316], [7.962, 2.822, 23.047], [9.416, 3.463, 11.849], [4.984, 2.806, 17.652], [1.244, 6.325, 21.657], [1.245, 9.83, 21.654], [1.247, 2.828, 21.664], [9.22, 9.838, 21.456], [4.009, 8.079, 23.413], [7.864, 0.984, 19.416], [5.777, 10.258, 17.906], [3.173, 1.828, 13.598], [6.815, 4.57, 23.476], [3.972, 9.839, 21.458], [8.296, 3.132, 16.169], [2.125, 9.553, 13.896], [4.007, 4.577, 23.424], [5.385, 8.073, 21.948], [7.967, 6.322, 23.046], [1.577, 5.322, 16.12], [1.57, 8.078, 23.466], [9.223, 2.826, 21.465], [5.379, 1.075, 21.946], [9.894, 8.606, 16.456], [5.378, 8.02, 19.892], [10.307, 8.228, 19.923], [10.629, 1.078, 21.949], [7.087, 1.394, 16.501], [10.34, 5.586, 15.039], [4.346, 9.725, 19.239], [6.82, 8.073, 23.472], [0.944, 4.454, 17.807], [3.85, 2.724, 19.326], [7.967, 9.827, 23.043], [1.181, 0.866, 17.764], [2.53, 5.682, 18.578], [10.491, 1.0, 19.804], [2.717, 6.325, 23.043], [6.494, 9.824, 21.658], [2.716, 2.826, 23.051], [9.254, 4.577, 23.42], [7.677, 3.165, 18.198], [1.563, 1.075, 23.475], [10.263, 2.501, 17.671], [9.69, 4.525, 16.603], [9.806, 10.442, 17.515], [3.241, 7.663, 15.481], [9.254, 1.074, 23.421], [10.18, 4.584, 19.587], [6.374, 8.114, 16.266], [4.374, 6.328, 19.169], [6.812, 1.075, 23.472], [1.823, 1.222, 15.974], [4.005, 1.078, 23.42], [1.566, 4.579, 23.478], [10.632, 8.078, 21.944], [9.205, 2.625, 19.357], [2.181, 7.264, 17.094], [10.631, 4.575, 21.952], [5.199, 1.236, 19.815], [9.222, 6.328, 21.46], [9.259, 8.079, 23.413], [3.974, 6.323, 21.46], [2.716, 9.83, 23.041], [3.972, 2.83, 21.466], [5.379, 4.572, 21.951], [4.876, 4.46, 19.837], [6.496, 6.321, 21.661], [9.339, 6.601, 19.193], [2.857, 0.53, 18.884], [5.087, 5.885, 17.339], [8.754, 6.816, 15.767], [6.481, 1.599, 18.196], [7.626, 6.041, 18.353], [1.27, 9.081, 17.1], [0.185, 6.683, 17.737], [8.475, 4.749, 12.597], [6.069, 9.91, 16.02], [7.089, 6.461, 16.69], [3.42, 8.134, 18.421], [9.152, 1.716, 14.704], [4.461, 10.369, 15.468], [2.908, 0.513, 14.706], [2.755, 3.607, 13.782], [2.11, 2.917, 18.403], [8.783, 4.17, 14.261], [6.842, 4.549, 15.967], [0.752, 7.482, 14.967], [3.972, 4.222, 14.942], [10.23, 2.592, 13.267], [9.604, 9.612, 14.776], [0.81, 3.739, 14.167], [8.578, 8.353, 18.128], [5.003, 4.275, 16.369]]}, "run_times": ["melt and quench of 2 cells with the learned potential PET-MAD, 64 runs (167 atoms): 2,525 to 5,817 s each on 4 vCPUs (AMD EPYC, Intel Xeon).", "r²SCAN relaxation, 128 runs (167 atoms): 104 to 1,191 s each on 16 vCPUs (AMD EPYC, Intel Xeon).", "HSE06 single point, 4 runs (167 atoms): 773 to 1,158 s each on 16 vCPUs (Intel Xeon)."]}